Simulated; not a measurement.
{"formula": "ErAuSn", "space_group": "F-43m", "property": "Seebeck coefficient against doping and temperature", "of": {"carriers": "holes"}, "method": {"name": "Boltzmann equation at a constant relaxation time, on r²SCAN's bands with spin–orbit coupling", "program": "VASP 6.6.1 and BoltzTraP2 26.3.1", "known_error": "In our tests on six undoped semimetals at 300 K, it had the wrong sign in four, and missed the measured coefficients by 9 to 177 μV/K. In later tests with our DFT code on ScAs and WSi₂, whose bands overlap by over 1 eV, it had the right signs, and missed their small coefficients by up to 7 μV/K. In our tests on 18 doped crystals with gaps under 1 eV in r²SCAN, it missed 76 measured coefficients by 24 μV/K in the median, and nine in ten by under 100."}, "notes": ["The bands are VASP's, with its own PAW files, since our DFT code can't give spin–orbit coupling with the PAW files that we made to hold 4f in the core. So their gap without the coupling can differ from the ground state's.", "BoltzTraP2 interpolated the bands from 189 k-points that symmetry leaves distinct, and misses further points near the edges by about 1 meV.", "Each mass is that of one parabolic band with as many holes and the same conductivity or Seebeck coefficient. Those are of the holes alone, and count the undoped crystal's own among them.", "While one sign of carrier conducts, the coefficient depends on how the relaxation time changes with energy, and not on its length. The second set of values has scattering in proportion to the density of states, which in doped crystals missed measurements by more, nearly always falling short, and sometimes had the wrong sign. Among undoped semimetals it had the measured sign in CoSi, NbP, NbAs, TaAs and ScAs, but on r²SCAN's bands not in Fe₂VAl.", "Doping only moves the Fermi level in the static crystal's bands, which is crude at 10²¹ per cm³. Phonon drag and polarons are left out, and whether the crystal can be so doped or so heated isn't calculated.", "The remaining notes are on the crystal's structure and ground state.", "Er is calculated as trivalent, with its 4f electrons held in the core, so their moment and levels are left out. Its PAW file is pslibrary's, regenerated with an added f projector that was set by agreement with VASP.", "In an intermetallic compound, boride, carbide or silicide of a transition metal, the gap in r²SCAN can be too wide as well as too narrow.", "With spin–orbit coupling a gap in r²SCAN is usually too narrow, so it needn't be nearer the real one than the gap without.", "The ground state's values with spin–orbit coupling are our DFT code's without it, plus the changes that VASP finds in r²SCAN, since our DFT code can't add it with our PAW files that hold 4f electrons in the core."], "caution": "Some of these results are doubtful; see the notes after them.", "structure": {"cell": {"a": 6.639}, "sites": [["Er", "4a", 0, 0, 0], ["Au", "4c", 0.25, 0.25, 0.25], ["Sn", "4b", 0.5, 0.5, 0.5]], "relaxed_in": "r²SCAN", "starting_structure": "a measured one from the Crystallography Open Database"}, "values": {"net_doping_per_cm3": [1e+18, 1e+19, 1e+20, 1e+21], "seebeck_coefficient_microvolt_per_K": {"300 K": [-36, -24, 59, 23], "600 K": [-39, -31, 40, 47], "900 K": [-41, -36, 13, 69]}, "seebeck_coefficient_with_scattering_by_density_of_states_microvolt_per_K": {"300 K": [39, 45, 45, 4], "600 K": [29, 32, 48, 9], "900 K": [19, 21, 36, 17]}, "conductivity_over_relaxation_time_1e18_per_ohm_m_s": {"300 K": [5.8, 5.7, 7.9, 50], "600 K": [10, 10, 11, 49], "900 K": [16, 16, 16, 49]}, "undoped_seebeck_coefficient_microvolt_per_K": {"300 K": -37, "600 K": -40, "900 K": -42}, "undoped_seebeck_coefficient_with_scattering_by_density_of_states_microvolt_per_K": {"300 K": 39, "600 K": 29, "900 K": 19}, "undoped_conductivity_over_relaxation_time_1e18_per_ohm_m_s": {"300 K": 5.8, "600 K": 10, "900 K": 16}, "undoped_carriers_of_each_sign_per_cm3": {"300 K": 3.9e+19, "600 K": 7.4e+19, "900 K": 1.2e+20}, "fermi_level_below_the_valence_band_top_eV": {"300 K": [0.06, 0.07, 0.13, 0.48], "600 K": [0.08, 0.08, 0.13, 0.48], "900 K": [0.09, 0.1, 0.14, 0.46]}, "conductivity_mass_in_electron_masses": {"300 K": [0.36, 0.36, 0.38, 0.57], "600 K": [0.4, 0.4, 0.41, 0.57], "900 K": [0.43, 0.43, 0.45, 0.58]}, "seebeck_mass_in_electron_masses": {"300 K": [0.58, 0.58, 0.59, 0.76], "600 K": [0.6, 0.6, 0.6, 0.78], "900 K": [0.63, 0.63, 0.63, 0.81]}, "highest_power_factor_over_relaxation_time_1e10_W_per_m_K2_s": {"300 K": 3.6, "600 K": 11, "900 K": 23}, "doping_at_that_power_factor_per_cm3": {"300 K": 2e+20, "600 K": 1e+21, "900 K": 1e+21}, "seebeck_coefficient_at_that_power_factor_microvolt_per_K": {"300 K": 55, "600 K": 47, "900 K": 69}, "overlap_of_these_bands_eV": 0.07}, "ground_state": {"method": "r²SCAN", "program": "our DFT code", "energy_above_hull_meV_per_atom": 0, "magnetic_order_without_4f_moments": "none"}, "notes_on_the_results": {"notes": ["The undoped crystal's own electrons and holes change the coefficient by 10 μV/K or more up to 10²⁰ per cm³ at 300 K, up to 10²⁰ at 600 K and up to 10²⁰ at 900 K, and the second set's often at heavier doping and lower temperature too. Those values, of which some even have their sign reversed, hang on the overlap, and on giving electrons and holes the same relaxation time. r²SCAN can close a real gap. In our DFT code and without spin–orbit coupling, HSE06 gives these bands a gap of 0.20 eV.", "The bands have an overlap of 0.07 eV, against a gap of 0.10 eV without spin–orbit coupling. A narrow gap or an overlap can change much with the method, and these results with it. The 4f electrons of Er are held in the core. That leaves out their moments, which would scatter the carriers, and their levels, which may lie in the gap and trap them.", "Within 0.3 eV of their top, the valence bands have maxima at Γ (one valley, shared by 2 bands).", "The undoped values hang on the overlap, and the coefficient above all on the assumption that electrons and holes have the same relaxation time. At 300, 600 and 900 K the two sets disagree even in its sign, so the bands alone don't settle it.", "The highest power factor is sought among the dopings of 10¹⁷ to 10²¹ per cm³ that give the coefficient the carriers' own sign, and leave the Fermi level within 0.5 eV of the overlap. At 600 and 900 K it is still rising at one of those limits. At 300, 600 and 900 K its coefficient is under 100 μV/K in size, so the carriers' own conduction of heat would leave a poor thermoelectric."]}, "run_times": {"this_property": ["VASP, r²SCAN single point, 2 runs (3 atoms): 17 s (4×4×4 k-mesh, light settings) and 56 s (12×12×12 k-mesh) on 4 vCPUs (AMD EPYC).", "VASP, r²SCAN single point with band energies (3 atoms, 7×7×7 k-mesh, bands at 77 k-points): 82 s on 4 vCPUs (AMD EPYC).", "VASP, r²SCAN+SOC single point with band energies, 4 runs (3 atoms, 6×6×6 k-mesh): from 6.4 min (bands at 19 k-points) to 13 min (bands at 98 k-points) on 4 vCPUs (AMD EPYC), summing to 39 min.", "BoltzTraP2, band interpolation and Boltzmann transport (3 atoms, 8 bands, 189 irreducible k-points): 14 s on 4 vCPUs (AMD EPYC).", "BoltzTraP2, band interpolation and search for valleys (3 atoms, 8 bands, 189 irreducible k-points): 14 s on 4 vCPUs (AMD EPYC).", "Together these used 2.8 vCPU-hours."]}}